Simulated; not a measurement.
{"material": "amorphous Ge₁₇Te₆₄Se₁₉", "nominal_atomic_percent": {"Ge": 17.0, "Se": 19.0, "Te": 64.0}, "how_its_cells_were_made": "A learned potential (a NEP) cooled 6 melts of about 100 atoms (starting temperature 1200 K) at 0.7 K/ps, under 0.3 GPa, and another, PET-MAD, annealed them. VASP, in r²SCAN+rVV10 without spin, then relaxed each glass's atoms and volume at 0 K. The melts were cooled under a load, which was chosen to bring six trial glasses near their measured densities. So fast a quench leaves more disorder than a real glass has, and the composition may really crystallise or unmix.", "cell": "Number 5 of 6. One cell's values scatter about the glass's.", "atoms_in_the_cell": {"Ge": 17, "Se": 19, "Te": 64}, "structure": {"method": "A learned potential's quench, last relaxed in r²SCAN+rVV10 by our DFT code.", "cubic_cell_side_angstrom": 15.112, "positions_angstrom": {"Ge": [[8.98, 4.49, 12.24], [5.36, 13.06, 10.65], [14.16, 5.04, 2.18], [13.94, 10.95, 9.25], [7.35, 14.13, 13.54], [9.96, 1.59, 12.41], [12.4, 8.17, 1.78], [5.5, 6.25, 0.8], [5.8, 14.79, 2.27], [5.54, 5.38, 13.03], [2.69, 7.45, 13.98], [3.39, 0.66, 9.48], [13.81, 6.73, 5.09], [4.47, 11.67, 3.66], [13.92, 5.6, 12.69], [12.1, 14.25, 9.36], [0.53, 3.32, 5.51]], "Se": [[5.94, 12.45, 1.95], [7.21, 11.81, 9.84], [4.63, 8.9, 10.28], [8.62, 12.25, 14.16], [3.31, 5.84, 12.31], [5.64, 15.07, 9.4], [13.51, 4.08, 4.3], [0.01, 7.03, 3.0], [8.04, 0.37, 11.7], [1.98, 14.05, 10.35], [10.27, 3.22, 10.68], [12.0, 6.91, 11.87], [5.57, 4.04, 14.99], [6.75, 4.45, 11.26], [13.38, 0.71, 10.67], [3.25, 6.93, 1.13], [9.38, 3.09, 14.16], [6.47, 7.37, 14.0], [5.17, 13.33, 13.01]], "Te": [[6.93, 6.51, 2.93], [3.21, 11.91, 9.74], [0.58, 0.0, 7.18], [7.43, 9.24, 2.79], [10.12, 11.43, 3.35], [2.16, 13.54, 0.64], [2.74, 3.8, 3.32], [14.87, 11.32, 11.86], [5.13, 7.4, 8.13], [3.14, 6.09, 4.83], [10.12, 10.83, 9.09], [6.04, 3.38, 3.45], [10.98, 12.6, 11.04], [9.28, 6.79, 8.83], [3.14, 1.75, 13.59], [11.95, 5.62, 0.94], [1.23, 10.92, 14.49], [13.67, 10.9, 2.57], [11.04, 7.26, 3.92], [10.29, 13.97, 0.32], [11.66, 1.41, 1.69], [13.92, 3.23, 13.78], [12.87, 5.27, 8.74], [3.43, 0.76, 2.01], [12.87, 12.58, 15.1], [1.98, 9.63, 5.16], [6.66, 0.43, 4.76], [7.84, 3.06, 7.43], [10.25, 0.51, 8.08], [13.31, 12.88, 7.51], [0.83, 9.52, 8.36], [2.37, 10.58, 2.59], [0.02, 7.57, 14.06], [6.82, 9.69, 11.2], [7.42, 0.72, 0.47], [1.15, 5.69, 6.71], [0.43, 8.65, 11.1], [0.06, 5.49, 10.33], [0.96, 0.04, 13.85], [2.87, 1.57, 7.06], [5.77, 4.35, 6.15], [11.79, 1.73, 6.13], [0.72, 3.74, 0.65], [12.09, 0.08, 12.81], [2.65, 2.61, 11.03], [14.19, 0.18, 2.0], [14.07, 9.82, 5.2], [9.78, 6.85, 13.11], [13.94, 2.8, 7.79], [14.13, 13.37, 3.91], [10.89, 9.66, 5.4], [1.58, 12.49, 6.36], [3.89, 13.62, 5.34], [7.53, 8.39, 7.35], [9.88, 4.87, 6.95], [10.24, 9.28, 0.5], [12.16, 10.21, 13.8], [9.68, 0.94, 3.78], [3.59, 9.87, 13.49], [7.3, 13.14, 5.99], [12.21, 9.04, 8.74], [5.64, 9.65, 4.86], [8.85, 3.57, 3.14], [10.04, 13.15, 5.53]]}}, "density": {"method": "The volume that VASP's r²SCAN+rVV10 gave after the learned potential's quench.", "known_error": "It was about 4% under the measured density in 32 chalcogenide glasses and films.", "g_per_cm3": 5.25}, "thermal_conductivity": {"method": "Calculated by the harmonic theory of Allen and Feldman, in r²SCAN+rVV10 without spin, by our plane-wave PAW DFT code. That relaxed the cell's atoms again at its volume, to 0.003 eV/Å, and found its force constants by perturbation theory, at 300 eV and Γ. They were interpolated to 4×4×4 wavevectors. The long-ranged forces of the Born charges are left out in this cell, where the filled and empty levels at that k-point, which may be a defect's, lie within 0.5 eV, and the levels there are smeared by 0.05 eV. A mode's diffusivity sums its couplings to the others by the heat flux, and we gave that sum's delta function a Gaussian's standard deviation of 0.28 meV, which is four spacings of the lower half of the modes. The modes have Bose–Einstein statistics, and the structure is frozen at every temperature. Anharmonicity, the long free paths of sound waves, any electrons' heat and a film's interfaces are left out.", "known_error": "It usually reads low, and it failed its check on changes. For about 35 chalcogenide glasses and films at room temperature, it gave a median of about 0.75 of the measured value, and 0.6 to 1.15 for eight in ten. Most bulk selenides read about 0.7, as did Ge₂Sb₂Te₅, the best-measured film, while one laboratory's films and two Te-rich glasses mostly read high. It followed the changes among bulk Ge–Ga–Se glasses, but among like tellurides it did worse than assuming none. Other temperatures are unchecked, and many such glasses soften or crystallise below 600 K.", "at_300_k_w_per_m_k": 0.128, "along_x_y_and_z_at_300_k_w_per_m_k": [0.131, 0.141, 0.113], "by_temperature_w_per_m_k": {"100 K": 0.122, "150 K": 0.126, "200 K": 0.127, "250 K": 0.128, "300 K": 0.128, "400 K": 0.129, "500 K": 0.129, "600 K": 0.129}}, "run_times": ["r²SCAN+rVV10 relaxation, perturbation theory and Allen–Feldman sums in our DFT code (100 atoms): 2,959 s on 16 vCPUs (AMD EPYC)."]}